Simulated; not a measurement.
{"formula": "Cs3BAs2", "space_group": "C2/c", "property": "refractive index and optical absorption", "method": {"name": "r²SCAN+rVV10 by independent particles, moved to HSE06's gap, without excitons, local fields, phonons or spin–orbit coupling", "program": "dft", "known_error": "In our tests on 54 crystals with direct gaps over 1.2 eV, it missed the refractive index measured below the gap by 3% on average, while Abbe numbers were about a quarter too high, and absorption near the edge was often only half the measured."}, "notes": ["Local fields, which are strong in a molecule or a molecular ion, would lower the index most along its bonds, and can halve the birefringence.", "The onsets share the error of HSE06's gap. In our tests on 150 semiconductors to which it gave 1 to 4 eV, HSE06 missed the measured gap by 0.3 eV on average, and was up to about 1 eV too narrow in ionic ones.", "Coordinates of k are in the reciprocal axes of the conventional cell.", "The remaining notes are on the crystal's structure and ground state.", "The gap in r²SCAN+rVV10 is typically 20 to 30% too narrow, by our tests."], "structure": {"cell": {"a": 9.971, "b": 9.782, "c": 10.051, "beta": 110.31}, "sites": [["Cs", "4e", 0, 0.1546, 0.25], ["Cs", "8f", 0.2035, 0.4476, 0.9826], ["B", "4e", 0, 0.787, 0.25], ["As", "8f", 0.122, 0.2152, 0.645]], "relaxed_in": "r²SCAN+rVV10", "starting_structure": "a calculated one from the Materials Project"}, "values": {"refractive_index_at_long_wavelengths": 2.24, "electronic_permittivity": 5.0, "refractive_index_at_589_nm": 2.56, "refractive_index_at_589_nm_by_polarisation": {"at 51° from c": 2.17, "along b": 2.18, "at 31° from a": 3.19}, "birefringence_at_long_wavelengths": 0.566, "birefringence_at_589_nm": 1.018, "abbe_number": null, "onset_of_direct_absorption_at_1_per_μm_eV": 2.4, "onset_above_band_gap_eV": 0.1, "onset_of_direct_absorption_at_10_per_μm_eV": 2.62, "direct_absorption_at_589_nm_per_μm": 0, "efficiency_of_an_ideal_solar_cell_0.5_μm_thick_by_direct_absorption_percent": 13.6}, "ground_state": {"method": "r²SCAN+rVV10", "program": "dft", "energy_above_hull_meV_per_atom": 0, "magnetic_order": "none"}, "notes_on_the_results": {"notes": ["Every transition is moved up by 0.40 eV, which makes the least direct gap 2.39 eV, as in HSE06. The band gap in HSE06 is 2.29 eV, and without phonons nothing is absorbed between the two.", "The transition across r²SCAN+rVV10's least direct gap, at a point near k = (0.62, 0.05, −0.38), is weak: its Kane energy 2|p|²/m is 0.91 eV, as a mean over polarisations. That is summed over the 2 transitions within about 0.03 eV of the lowest. The first transition at that point whose mean Kane energy is 1 eV or more lies 1.19 eV higher.", "Some polarisation reaches 1 per μm at 2.39 eV, and at 2.72 eV all of them do, a spread of 0.33 eV. The first polarisation lies at 34° from a and the last at 52° from c, 87° apart.", "Up to 9 eV, the mean ε₂, smoothed, has peaks of 6.1 at 3.3 eV, 5.1 at 4.3 eV, 3.9 at 5.8 eV and 3.6 at 7.2 eV.", "The mean index rises by 0.5669 from 656 to 486 nm, for an Abbe number of 2.8, which doesn't count, since the crystal absorbs at or near those wavelengths.", "Sunlight (AM1.5G) offers 9.1 mA/cm² above the band gap of 2.29 eV, of which a film 500 nm thick on a mirror, with no reflection at its front, absorbs 7.4 by direct transitions. With only the radiative loss of a perfect absorber with that gap, a film's efficiency would be 13.6%."]}, "run_times": {"this_property": ["HSE06 single point with band energies (12 atoms, 30 k-points, bands at 8 k-points): 25 s on 32 vCPUs (AMD EPYC).", "r²SCAN+rVV10 single point with independent-particle optics, 2 runs (12 atoms, 45 k-points): 39 s (1 k-point for the optics, 26 empty bands) and 10 min (78 empty bands) on 4 vCPUs (AMD EPYC).", "Together these used 56 vCPU-minutes."]}}